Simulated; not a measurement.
{"formula": "HfMoFe4", "space_group": "F-43m", "property": "relaxed structure and formation energy", "method": {"name": "r²SCAN", "program": "dft", "known_error": "On magnetic metals in our tests, it missed measured formation enthalpies by 0.08 eV per atom and volumes by 2% on average. Its competing phases and elements may have used any of our builds. Put on one zero, their energies agreed within 0.13 meV per atom in nine of ten, but about one magnetic run in fifty ended in another state."}, "notes": ["A learned potential took the relaxation's first steps, and DFT finished it. No distortion of lower symmetry was looked for, except any that an order of spins or orbitals brings, so the crystal may be unstable against one.", "The values with spin–orbit coupling rest on a further run, with no atom moved and the spins started along c. All the others leave it out.", "The hull is built from a list of measured and predicted phases of these elements, in the same method. Most of those were relaxed by a learned potential and then loosely by DFT, which in a few left the potential's cell as it was.", "In our tests the cohesive energies of 22 transition metals missed by 0.4 eV per atom on average, and a compound carries its elements' errors in proportion.", "The states at the Fermi level are averaged over about 0.1 eV.", "The formation energy is relative to hcp Hf, bcc Mo and ferromagnetic bcc Fe.", "Our list of phases has no other structure of this formula, so none was compared.", "r²SCAN puts the magnetic metals Cr, Fe and Co too low in energy beside many of their compounds, so one that has been made can seem unstable, most of all where that element is among its competing phases. In our tests, the formation energies of CoSb, Co₂P, Zr₂Co, HfCo₂, FeGe, FeSi and Cr₃Si lay about 0.1 to 0.2 eV per atom above measured ones, but those of Pt's alloys with Cr or Fe (CrPt₃, FePt, FePt₃ and Fe₃Pt) lay about as far below.", "r²SCAN can give a metal moments that are too large, or that the real one lacks, and can choose the wrong order."], "values": {"formation_energy_eV_per_atom": -0.017, "energy_above_hull_meV_per_atom": 114, "cohesive_energy_eV_per_atom": 5.13, "band_gap_eV": 0.0, "states_at_fermi_level_per_eV_per_atom": 0.82, "unenhanced_sommerfeld_coefficient_mJ_per_K2_per_mol_of_atoms": 1.94, "density_g_per_cm3": 9.99, "volume_Å3_per_atom": 13.79, "magnetic_order": "ferromagnetic", "kind_of_order_is_decided_in_this_method": true, "net_moment_μB_per_formula_unit": 9.71, "formation_energy_with_spin_orbit_eV_per_atom": -0.02, "band_gap_with_spin_orbit_eV": 0.0, "states_at_fermi_level_with_spin_orbit_per_eV_per_atom": 0.77, "dimensions_of_bonding": 3, "is_polar": false, "nearest_neighbours_Å": {"Fe–Fe": 2.43, "Hf–Fe": 2.87, "Mo–Fe": 2.87}, "neighbours": {"Hf": "12 Fe at 2.87 Å and 4 Mo at 3.00 Å", "Mo": "12 Fe at 2.87 Å and 4 Hf at 3.00 Å", "Fe": "6 Fe (3 at 2.43 and 3 at 2.46 Å), 3 Mo at 2.87 Å and 3 Hf at 2.87 Å [icosahedron]"}, "lowest_mixture_of_other_formulas": [{"formula": "HfFe5", "space_group": "F-43m", "share_of_atoms": 0.667, "formation_energy_eV_per_atom": -0.133, "structure_is_by_analogy": true}, {"formula": "HfFe2", "space_group": "Fd-3m", "share_of_atoms": 0.167, "formation_energy_eV_per_atom": -0.256, "structure_is_from": "the Materials Project"}, {"formula": "Mo", "share_of_atoms": 0.167}], "energy_above_that_mixture_meV_per_atom": 114}, "structure": {"cell": {"a": 6.917}, "sites": [["Hf", "4a", 0, 0, 0], ["Mo", "4c", 0.25, 0.25, 0.25], ["Fe", "16e", 0.6244, 0.6244, 0.6244]], "relaxed_in": "r²SCAN", "before_relaxation": {"source": "a calculated one from the Alexandria database", "space_group": "F-43m", "cell": {"a": 6.833}, "sites": [["Hf", "4a", 0, 0, 0], ["Mo", "4c", 0.25, 0.25, 0.25], ["Fe", "16e", 0.6245, 0.6245, 0.6245]]}}, "run_times": {"relaxation_and_ground_state": ["The learned potential PET-OMat, first guess at the structure, which DFT may not use (6 atoms): 8 s on 4 vCPUs (AMD EPYC).", "r²SCAN single point, 11 runs: from 5 s (6 atoms, 5×5×5 k-mesh, spin-polarised) to 62 s (12 atoms, 256 k-points, spin-polarised, light settings) on 4 vCPUs (AMD EPYC), summing to 4.7 min.", "r²SCAN single point (12 atoms, 500 k-points, spin-polarised): 9 s on 16 vCPUs (AMD EPYC).", "r²SCAN relaxation (6 atoms, 8×8×8 k-mesh, spin-polarised, 5 steps): 19 s on 4 vCPUs (AMD EPYC).", "r²SCAN relaxation, 2 runs (spin-polarised): 13 s (12 atoms, 256 k-points, 6 steps) and 14 s (6 atoms, 8×8×8 k-mesh, 5 steps) on 16 vCPUs (AMD EPYC).", "r²SCAN single point with band energies (6 atoms, 10×10×10 k-mesh, bands at 108 k-points, spin-polarised): 32 s on 4 vCPUs (AMD EPYC).", "r²SCAN single point with density of states (6 atoms, 6×6×6 k-mesh, 12×12×12 k-mesh for the density of states, spin-polarised): 14 s on 4 vCPUs (AMD EPYC).", "r²SCAN+SOC single point with density of states (6 atoms, 6×6×6 k-mesh, 12×12×12 k-mesh for the density of states): 26 s on 16 vCPUs (AMD EPYC).", "Together these used 40 vCPU-minutes."]}}